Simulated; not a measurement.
{"formula": "Ag2In2GeSe6", "space_group": "Cc", "property": "relaxed structure and formation energy", "method": {"name": "r²SCAN+rVV10", "program": "dft", "known_error": "On compounds with a large volume per atom in our tests, it missed measured formation enthalpies by 0.06 eV per atom and volumes by 1.7% on average. Its competing phases and elements may have used any of our builds. Put on one zero, their energies agreed within 0.13 meV per atom in nine of ten, but about one magnetic run in fifty ended in another state."}, "notes": ["A learned potential took the relaxation's first steps, and DFT finished it. No distortion of lower symmetry was looked for, except any that an order of spins or orbitals brings, so the crystal may be unstable against one.", "The hull is built from a list of measured and predicted phases of these elements, in the same method. Most of those were relaxed by a learned potential and then loosely by DFT, which in a few left the potential's cell as it was.", "In our tests the cohesive energies of 22 transition metals missed by 0.4 eV per atom on average, and a compound carries its elements' errors in proportion.", "A label such as Ag1 counts that element's sites, in the structure's order.", "The formation energy is relative to fcc Ag, fcc In, diamond Ge and trigonal Se.", "Our list of phases has no other structure of this formula, so none was compared.", "r²SCAN+rVV10 puts Cu's and Ag's filled d levels too high, so such a compound's gap is typically 0.6 to 1.1 eV too narrow, and can close."], "values": {"formation_energy_eV_per_atom": -0.451, "energy_above_hull_meV_per_atom": 7, "cohesive_energy_eV_per_atom": 3.35, "band_gap_eV": 0.77, "gap_is_direct": true, "least_direct_gap_eV": 0.77, "density_g_per_cm3": 5.75, "volume_Å3_per_atom": 26.06, "magnetic_order": "none", "dimensions_of_bonding": 3, "is_polar": true, "nearest_neighbours_Å": {"Ge–Se": 2.33, "In–Se": 2.62, "Ag–Se": 2.65}, "neighbours": {"Ag1": "5 Se (4 at 2.65 to 2.78 and 1 at 3.41 Å) [distorted AgSe₅ trigonal bipyramid; 1 more Se at 3.93 Å]", "Ag2": "4 Se (1 at 2.67, 2 at 2.69 and 1 at 2.79 Å) [AgSe₄, with angles of 89 to 123°]", "In1 and In2": "4 Se at 2.62 to 2.64 Å [InSe₄, with angles of 90 to 121°]", "Ge": "4 Se (3 at 2.33 and 1 at 2.34 Å) [GeSe₄ tetrahedron, angles 105 to 119°]", "Se1 and Se5": "2 In at 2.62 to 2.63 Å and 2 Ag at 2.65 to 2.71 Å", "Se2, Se3 and Se6": "1 Ge at 2.33 Å, 1 In at 2.62 to 2.64 Å and 1 Ag at 2.71 to 2.79 Å", "Se4": "1 Ge at 2.34 Å, 1 In at 2.62 Å and 2 Ag at 2.69 and 3.41 Å"}, "shortest_distances_of_other_pairs_Å": {"In–Ge": 3.68, "Ag–Ge": 3.73, "In–In": 3.94, "Ag–Ag": 3.95}, "lowest_mixture_of_other_formulas": [{"formula": "AgInGeSe4", "space_group": "I-4", "share_of_atoms": 0.636, "formation_energy_eV_per_atom": -0.435, "structure_is_from": "the Materials Project"}, {"formula": "AgInSe2", "space_group": "I-42d", "share_of_atoms": 0.364, "formation_energy_eV_per_atom": -0.499, "structure_is_from": "the Materials Project"}], "energy_above_that_mixture_meV_per_atom": 7}, "measured": ["Measured at an unlisted temperature: a = 12.692 Å, b = 7.492 Å, c = 12.644 Å and β = 109.50° (Krykhovets et al., Journal of Alloys and Compounds, 1999; COD 1509808). The relaxed volume is 1.2% larger. In the measured cell, the relaxed fractional coordinates put every atom within 0.07 Å of its measured place.", "Measured: band gap 1.55 eV (300 K, optical absorption edge).", "Measured: band gap 1.62 eV (100 K, optical absorption edge).", "Measured: optical gap 1.55 eV (single crystal, 300 K, at fixed absorption level 300 cm-1, optical transmission).", "Measured: optical gap 1.55 eV (single crystal, 300 K).", "Measured: optical gap 1.59 eV (single crystal, 200 K).", "Measured: volume 25.76 Å³/atom (diffraction)."], "structure": {"cell": {"a": 12.758, "b": 7.512, "c": 12.707, "beta": 109.69}, "sites": [["Ag", "4a", 0, 0.0906, 0], ["Ag", "4a", 0.2044, 0.2883, 0.6659], ["In", "4a", 0.0231, 0.4051, 0.3102], ["In", "4a", 0.3406, 0.0632, 0.0084], ["Ge", "4a", 0.2747, 0.2364, 0.2502], ["Se", "4a", 0.0135, 0.2612, 0.4942], ["Se", "4a", 0.1953, 0.0082, 0.8072], ["Se", "4a", 0.1967, 0.2666, 0.0567], ["Se", "4a", 0.2305, 0.4863, 0.3374], ["Se", "4a", 0.3941, 0.2347, 0.6217], ["Se", "4a", 0.4674, 0.2455, 0.2949]], "relaxed_in": "r²SCAN+rVV10", "before_relaxation": {"source": "a measured one from the Crystallography Open Database", "space_group": "Cc", "cell": {"a": 12.692, "b": 7.492, "c": 12.644, "beta": 109.5}, "sites": [["Ag", "4a", 0, 0.089, 0], ["Ag", "4a", 0.2027, 0.2947, 0.6597], ["In", "4a", 0.0205, 0.408, 0.3071], ["In", "4a", 0.3399, 0.0632, 0.0055], ["Ge", "4a", 0.2725, 0.2355, 0.2483], ["Se", "4a", 0.0091, 0.2639, 0.4894], ["Se", "4a", 0.1941, 0.0089, 0.8058], ["Se", "4a", 0.1966, 0.2661, 0.0553], ["Se", "4a", 0.2254, 0.4864, 0.3328], ["Se", "4a", 0.3925, 0.23, 0.62], ["Se", "4a", 0.4647, 0.2465, 0.294]]}}, "notes_on_the_results": {"notes": ["Through its 5 Se, Ag1 shares an edge with 1 Ge, and corners with 3 Ag (Ag–Se–Ag 96 to 135°), 7 In and 1 Ge. Through its 4 Se, Ag2 shares corners with 3 Ag (Ag–Se–Ag 96 to 135°), 6 In and 2 Ge. Through its 4 Se, In1 shares corners with 7 Ag, 2 In (In–Se–In 97 to 98°) and 2 Ge. Through its 4 Se, In2 shares corners with 6 Ag, 2 In (In–Se–In 97 to 98°) and 2 Ge. Through its 4 Se, Ge shares an edge with 1 Ag, and corners with 3 Ag and 4 In.", "The relaxed crystal is itself among the listed phases, one from the Materials Project, and the Materials Project or the COD lists a sample in its space group.", "No moments survive from a start with parallel spins.", "The band gap is direct, at Γ."]}, "run_times": {"relaxation_and_ground_state": ["The learned potential PET-MAD, first guess at the structure, which DFT may not use (22 atoms): 12 s on 4 vCPUs (Intel Xeon).", "r²SCAN+rVV10 single point, 3 runs (22 atoms): from 24 s (18 k-points, spin-polarised) to 34 s (120 k-points) on 16 vCPUs (AMD EPYC), summing to 87 s.", "r²SCAN+rVV10 relaxation (22 atoms, 32 k-points, 7 steps): 40 s on 16 vCPUs (AMD EPYC).", "r²SCAN+rVV10 single point with band energies, 2 runs (22 atoms, 48 k-points): 25 s (bands at 5 k-points) and 64 s (bands at 87 k-points) on 16 vCPUs (AMD EPYC).", "Together these used 58 vCPU-minutes."]}}